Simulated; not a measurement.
{"formula": "Na2BeF4", "space_group": "P2_1/c", "property": "elastic stiffness", "method": {"name": "r²SCAN, from the stresses under strains of about 1% with the atoms relaxed, at 0 K", "program": "dft", "known_error": "In our tests of r²SCAN on semiconductors and insulators without moments, the bulk modulus was typically 6% from the measured one (167 crystals), and the shear modulus 4%, mostly too high (57)."}, "notes": ["The constants are the independent ones, in Voigt's notation, with x along a and y in the plane of a and b.", "The first three moduli are a polycrystal's, as Hill's means of Reuss's and Voigt's bounds, and they give the sound speeds and the Debye temperature. The hydrostatic bulk modulus is a single crystal's, in the limit of zero pressure. The minimum conductivity is Cahill's estimate of what vibrations alone would carry in the same solid fully disordered, at high temperature, and isn't the crystal's.", "An elastically stable crystal can still have unstable vibrations.", "The remaining notes are on the crystal's structure and ground state.", "The gap of a halide in r²SCAN is typically 25 to 35% too narrow, by our tests."], "values": {"bulk_modulus_GPa": 41.9, "shear_modulus_GPa": 19.2, "young_modulus_GPa": 49.9, "poisson_ratio": 0.3, "elastically_stable": true, "elastic_constants_GPa": {"C11": 77.4, "C12": 32.4, "C13": 28.6, "C22": 63.0, "C23": 32.1, "C33": 54.8, "C44": 23.2, "C55": 20.1, "C66": 22.4, "C15": -6.1, "C25": 4.3, "C35": -2.4, "C46": -2.1}, "density_g_per_cm3": 2.57, "hydrostatic_bulk_modulus_GPa": 41.5, "bulk_modulus_bounds_GPa": [41.5, 42.4], "shear_modulus_bounds_GPa": [18.4, 19.9], "universal_anisotropy_index": 0.45, "bulk_over_shear_modulus": 2.19, "young_moduli_along_x_y_z_GPa": [54.5, 37.8, 35.6], "linear_compressibilities_along_x_y_z_per_TPa": [6.02, 7.03, 11.1], "longitudinal_sound_speed_km_per_s": 5.12, "transverse_sound_speed_km_per_s": 2.73, "mean_sound_speed_km_per_s": 3.05, "debye_temperature_K": 396, "minimum_lattice_thermal_conductivity_W_per_m_K": 1.1}, "measured": ["Measured: density 2.477 g/cm³ (γ', monoclinic, 293 K, pycnometry)."], "structure": {"cell": {"a": 5.533, "b": 7.926, "c": 8.773, "beta": 118.44}, "sites": [["Na", "4e", 0.0865, 0.1562, 0.3735], ["Na", "4e", 0.3531, 0.0137, 0.1338], ["Be", "4e", 0.2544, 0.6952, 0.9621], ["F", "4e", 0.0154, 0.6821, 0.433], ["F", "4e", 0.1743, 0.6067, 0.7896], ["F", "4e", 0.2876, 0.5644, 0.1015], ["F", "4e", 0.4818, 0.1957, 0.9777]], "relaxed_in": "r²SCAN", "starting_structure": "a measured one from the Crystallography Open Database"}, "ground_state": {"method": "r²SCAN", "program": "dft", "energy_above_hull_meV_per_atom": 0, "magnetic_order": "none"}, "run_times": {"this_property": ["r²SCAN relaxation in a fixed cell for the elastic constants, 4 runs (28 atoms, 60 k-points, 4 steps): 36 to 84 s each on 4 vCPUs (Intel Xeon), summing to 4.2 min.", "r²SCAN relaxation in a fixed cell for the elastic constants, 3 runs (28 atoms, 60 k-points): from 10 s to 20 s (both of those: 4 steps) on 16 vCPUs (AMD EPYC), summing to 42 s.", "r²SCAN relaxation in a fixed cell for the elastic constants, 2 runs (28 atoms, 60 k-points, 4 steps): 3 s each on one H100 GPU.", "Together these used 28 vCPU-minutes and 7 s of an H100."]}}